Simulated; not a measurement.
{"title": "F₂ breaking the last Si–Si back bond of (*Si)SiF₃, on Si(111), with one H on each top Si atom (after 2 HF)", "sort": "cleavage of the last back bond", "process": "chemical etching, by neutral molecules or atoms in a vacuum, with no ions, light or solvent", "equation": "(*Si)SiF₃ + F₂(g) → *SiF + SiF₄(g)", "notation": "A star marks an atom that is bound to the rest of the solid, a dot a dangling bond, and (g) one molecule or atom in the gas.", "surface": "Si(111), with one H on each top Si atom. On the reacting Si atom, F took the place of H. The surface had already been through (*Si)₃SiF + HF(g) → (*Si)₂SiF₂ + *SiH. Then came (*Si)₂SiF₂ + HF(g) → (*Si)SiF₃ + *SiH. Each earlier step gave the lowest such product that a search found, whatever its barrier.", "molecules": ["F₂, fluorine"], "series": [{"series": "A molecule breaks one of a surface atom's bonds (the proton's relay: none; the surface: Si(111), with one H on each top Si atom; the site: 1; the bond: to *Si (a back bond); the atom's end groups: F₃; the atom's bonds to the solid: 1; the earlier steps: 2 × HF)", "what_changes": "the etchant", "here": "F₂"}, {"series": "A molecule breaks one of a surface atom's bonds (the etchant: F₂; the proton's relay: none; the atom's end groups: F₃; the atom's bonds to the solid: 1; the earlier steps: 2 × HF; the kind of bond: one to the solid)", "what_changes": "the surface and its site", "here": "Si(111), with one H on each top Si atom; site 1; (*Si)SiF₃; bond to *Si (a back bond)"}, {"series": "A molecule breaks one of a surface atom's bonds (the etchant: F₂; the proton's relay: none; the surface: Si(111), with one H on each top Si atom; the site: 1; the atom's end groups at first: F; the kind of bond: one to the solid; the earlier steps' gas: HF)", "what_changes": "the number of earlier steps on that atom", "here": "2, (*Si)SiF₃, bond to *Si (a back bond)"}, {"series": "A molecule breaks one of a surface atom's bonds (the etchant: X₂; the proton's relay: none; the surface: Si(111), with one H on each top Si atom; the site: 1; the bond: to *Si (a back bond); the atom's end groups: X₃; the atom's bonds to the solid: 1; the earlier steps: 2 × HX)", "what_changes": "the halogen X", "here": "F"}], "method": {"slab": "The slab was cut from the bulk crystal, with 3 bilayers and an H-capped back. The lowest bilayer and its H are held. For this record DFT relaxed all but the 27 held atoms of the slab's 76 (Si₅₄H₁₉F₃), in a periodic cell of 11.53 by 11.53 Å at 120° (1.15 nm²) that is 25 Å high.", "dft": "Plane-wave PAW DFT, with a cutoff of 570 eV (around which the plane waves fade out), a 2×2 mesh of k-points shifted from Γ by 0.5 and 0.5 of a step, Gaussian smearing of 0.01 eV and a dipole correction. Each gas is one molecule in a box, at the same cutoff. Structures were converged on r²SCAN+rVV10's own forces, to 0.03 eV/Å unless a doubt says otherwise, by our optimiser, in which a learned potential only chooses the next point. Each energy is then a single point with a search for lower electronic states, magnetic ones included. The values in HSE06-D3(BJ), rev-vdW-DF2, RPBE and ωB97M-V are such single points on r²SCAN+rVV10's structures, and not those methods' own minima or saddles. RPBE has no dispersion term, so can put a state that dispersion binds, as it does a large adsorbed molecule, far too high.", "search": "Paths were searched with the potential PET-MAD (PET-MAD-S 1.6, learned from r²SCAN without spin), with D3(BJ) added. From 1 choice of reacting atoms it relaxed 80 poses with the bonds half made, tried to climb from 1 of them to saddles, and drove the bonds from 26 other starts, and found 0 paths. 2 of the lowest paths were then tried in DFT. A path, or another reaction altogether, may exist. Beside those counts, a second search from 21 new starts, with another learned potential, offered DFT two further paths. Paths that begin after some other reaction were refused. That was so for 2 of the first search's tries, so another reaction may come first. The lowest product was also sought by a second search, from new starts. A further try sought open lines along which to lead the etchant to the bond, but none looked promising in PET-MAD, so DFT followed none.", "zero_point_terms": "They are harmonic, from the vibrations of 14 atoms at and around the reacting bonds, with all the others held.", "warnings": "The optimiser's points go through the program's interface for dynamics, which can warn of a trajectory's energy whenever the search jumps to an unrelated structure. A real change of electronic state at a given structure shows against its single point, and is then listed as a doubt."}, "known_errors": ["Where 17 saddles from the same search were set against experiments, mostly for small molecules on silicon and metals, r²SCAN+rVV10's energy from the gas was off by 0.38 eV on average (70% of their mean size), and too low in 16. Against seven measured activation energies of eliminations from silanes, halodisilanes and germanes in the gas, r²SCAN+rVV10 with zero-point terms was off by 0.18 eV on average (8%), and missed our mark on the changes between like reactions (0.28 eV off, or about 100% of their mean size). On those molecules ωB97M-V (7%) and CCSD(T) (5%) met our marks. The highest step of one atom's removal didn't predict the measured activation energies of eight whole etches of Si and SiO₂, and missed our mark. Three of those, all by halogens or their atoms, had a stage for which no path to a stable product was found, and the other five were off by 0.8 eV on average (about 80%).", "In a random 44 steps with a whole barrier, a harder search from another seed moved that by a mean 0.04 eV (3%), and lowered no highest saddle by over 0.05 eV, but in two it found only a barrier 0.3 or 0.5 eV (5 or 48%) higher. Of eight with a partial or stray path, it lowered one by 1.05 eV (75% of those barriers' mean). Of 11 with no barrier, it gave a saddle in one. ", "Energies are electronic ones, extrapolated to no smearing, with no zero-point, thermal or entropy terms and no spin–orbit coupling. They hold for this slab and coverage, and the slab's size wasn't varied for this case.", "A surface that earlier steps prepared may not be in its lowest form. ", "The earlier steps leave the group in a pit, where its neighbours' new atoms can press on it, and its leaving relieves that strain. "], "doubts": ["In this step both of the molecule's halves form new bonds. A step in which one atom is taken and the rest escapes as a radical wasn't searched, and may be easier.", "Some of these results are doubtful; see the notes after them."], "reacting_bonds": {"mechanism_searched": "The reacting Si atom gains F, and the Si atom from which it parts gains F.", "where_the_product's_search_began": "directly", "bonds_to_form": ["Si46–F77", "Si45–F78"], "bonds_to_break": ["F77–F78", "Si46–Si45"]}, "outcome": "No path for this step was found, so the barrier is unknown. The search ended thus: “It reacted in another way first.” The product is the lowest that a separate search with the potential found, relaxed by DFT.", "values": [{"quantity": "barrier", "definition": "No path was found.", "eV": null}, {"quantity": "reaction energy", "definition": "The energy of the products apart less that of the reactants apart. It's negative where the step releases energy.", "eV": {"r²SCAN+rVV10": -8.12, "HSE06-D3(BJ)": -7.89, "rev-vdW-DF2": -7.73, "RPBE": -7.9, "ωB97M-V": -8.16}, "agreement": "The slab's 4 methods with dispersion agree on the sign, and span 0.43 eV, or 5% of r²SCAN+rVV10's value. RPBE, without dispersion, has the same sign as r²SCAN+rVV10.", "zero_point_term_to_add_eV": {"r²SCAN+rVV10": 0.06}}], "states": {"about": "All of these are r²SCAN+rVV10's, unless a key names another method. An atom's number is its place in the cell, and a bonded neighbour is any atom within about 1.3 times the sum of the covalent radii, which at a saddle can be a mere contact. Stiff vibrations are the harmonic ones above 1300 cm⁻¹, of the atoms around the reacting bonds alone. Bader's charges are left out where their basins were doubtful, and on a slab with covalent bonds between like atoms, where their signs can mislead. Löwdin's are on another scale, and are too positive by the electrons that their orbitals miss, as their mean shows. A slab's gap and edges are those of the whole thin slab at its k-points, surface states and underside included, so they aren't the material's own. Those points omit Γ, so they can overstate even the slab's gap, and serve only to compare states. Where a molecule has no bound empty level, its LUMO is a state of its box. The dipole is the whole cell's, and is positive where its positive end is on top.", "in_order": [{"state": "the surface before the step", "is": "a minimum", "lengths_Å": {"Si46–Si45": 2.35}, "stiff_vibrations_per_cm": [2158, 2166, 2176], "bonded_neighbours_Å": {"Si45": "Si54 2.34, Si48 2.35, Si46 2.35, Si30 2.44", "Si46": "F75 1.59, F72 1.59, F73 1.59, Si45 2.35"}, "loewdin_charges_e": {"Si45": -0.07, "Si46": 1.66, "mean of all atoms": 0.04}, "gap_eV": {"r²SCAN+rVV10": 1.47, "HSE06-D3(BJ)": 1.9}, "band_edges_from_the_vacuum_eV": {"r²SCAN+rVV10": {"highest_filled": -5.45, "lowest_empty": -3.98}, "HSE06-D3(BJ)": {"highest_filled": -5.71, "lowest_empty": -3.81}}, "dipole_e_Å": -0.25}, {"state": "the arriving gas", "is": "a molecule of F₂", "lengths_Å": {"F77–F78": 1.4}, "bonded_neighbours_Å": {"F77": "F78 1.40", "F78": "F77 1.40"}, "loewdin_charges_e": {"F77": 0.02, "F78": 0.02, "mean of all atoms": 0.02}, "homo_lumo_gap_eV": {"r²SCAN+rVV10": 4.73, "HSE06-D3(BJ)": 7.19}}, {"state": "the surface after the step", "is": "a minimum", "lengths_Å": {"Si45–F78": 1.63}, "stiff_vibrations_per_cm": [2149, 2150, 2153], "bonded_neighbours_Å": {"Si45": "F78 1.63, Si48 2.32, Si54 2.32, Si30 2.42", "F78": "Si45 1.63"}, "loewdin_charges_e": {"Si45": 0.65, "F78": -0.47, "mean of all atoms": 0.04}, "gap_eV": {"r²SCAN+rVV10": 1.53, "HSE06-D3(BJ)": 1.96}, "band_edges_from_the_vacuum_eV": {"r²SCAN+rVV10": {"highest_filled": -5.18, "lowest_empty": -3.66}, "HSE06-D3(BJ)": {"highest_filled": -5.43, "lowest_empty": -3.47}}, "dipole_e_Å": -0.05}, {"state": "the leaving gas", "is": "a molecule of SiF₄", "lengths_Å": {"Si46–F77": 1.56}, "bonded_neighbours_Å": {"Si46": "F75 1.56, F77 1.56, F73 1.56, F72 1.56", "F77": "Si46 1.56"}, "loewdin_charges_e": {"Si46": 2.19, "F77": -0.47, "mean of all atoms": 0.06}, "homo_lumo_gap_eV": {"r²SCAN+rVV10": 10.51, "HSE06-D3(BJ)": 11.53}}]}, "structures": {"about": "Positions in Å of the reacting groups and the atoms that hold them, with the vacuum along +z. The minima and saddles are r²SCAN+rVV10's. The slab is periodic in its plane, so two bonded atoms may be printed a cell apart.", "the surface before the step": "Si30 3.85 2.30 11.56; Si45 3.85 2.08 13.99; Si46 3.94 3.28 16.01; Si48 5.83 0.95 14.56; Si54 1.86 0.96 14.55; F72 3.68 2.16 17.11; F73 5.36 3.87 16.43; F75 2.90 4.42 16.36", "the surface after the step": "Si30 3.85 2.28 11.54; Si45 3.85 2.00 13.94; Si48 5.84 0.97 14.55; Si54 1.86 0.98 14.55; F78 3.87 3.20 15.05"}, "notes_on_the_results": {"doubts": ["One of the potential's lowest adsorbed complexes reacted as DFT relaxed it, by this step or another, so there may be a way with no barrier."]}, "run_times": ["r²SCAN+rVV10 relaxation, with the learned potential PET-MAD choosing the steps, 15 runs (72 to 78 atoms): 26 to 620 s each on 16 vCPUs (AMD EPYC, Intel Xeon).", "r²SCAN+rVV10 single point, with a search for lower electronic states, 17 runs (72 to 78 atoms): 39 to 206 s each on 16 vCPUs (AMD EPYC, Intel Xeon).", "search for the lowest product with the learned potential PET-MAD and D3(BJ), 3 runs (74 to 78 atoms): 104 to 186 s each on 16 vCPUs (AMD EPYC, Intel Xeon).", "r²SCAN+rVV10 relaxation of a molecule in the DFT code, with the learned potential PET-MAD choosing the steps, 4 runs (2 to 5 atoms): 11 to 25 s each on 8 vCPUs (AMD EPYC).", "r²SCAN+rVV10 single point of a molecule in the DFT code, with a search for lower electronic states, 4 runs (2 to 5 atoms): 17 to 21 s each on 8 vCPUs (AMD EPYC).", "relaxations with the learned potential PET-MAD and D3(BJ) (76 atoms): 205 s on 8 vCPUs (AMD EPYC).", "search for the step's paths with the learned potential PET-MAD and D3(BJ), 2 runs (78 atoms): 3,271 to 3,992 s each on 16 vCPUs (AMD EPYC).", "starts for a second search with the learned potential PET-MAD and D3(BJ), 2 runs (78 atoms): 255 to 462 s each on 8 vCPUs (AMD EPYC).", "searches for saddles and their ends with a learned potential, and not DFT, 2 runs (78 atoms): 70 to 259 s each on one shared H100.", "single points on a second search's paths with the learned potential PET-MAD and D3(BJ) (78 atoms): 232 s on 4 vCPUs (AMD EPYC).", "r²SCAN+rVV10 search for saddles and their ends in the DFT code, with the learned potential PET-MAD choosing the steps, 2 runs (78 atoms): 503 to 8,290 s each on 16 vCPUs (Intel Xeon).", "first guesses at the step's saddles with the learned potential PET-MAD and D3(BJ) (78 atoms): 229 s on 16 vCPUs (Intel Xeon).", "relaxations with a learned potential, and not DFT (73 atoms): 15 s on one shared H100.", "checks of the proposed structures with the learned potential PET-MAD and D3(BJ) (78 atoms): 32 s on 8 vCPUs (AMD EPYC).", "rev-vdW-DF2 single point of a molecule in the DFT code, with a search for lower electronic states, 2 runs (2 to 5 atoms): 8 to 17 s each on 8 vCPUs (AMD EPYC).", "RPBE single point of a molecule in the DFT code, with a search for lower electronic states, 2 runs (2 to 5 atoms): 5 to 10 s each on 8 vCPUs (AMD EPYC).", "HSE06-D3(BJ) single point of a molecule in the DFT code, with a search for lower electronic states, 2 runs (2 to 5 atoms): 14 to 16 s each on 8 vCPUs (AMD EPYC).", "ωB97M-V single point of a molecule in the DFT code, with a search for lower electronic states, 2 runs (2 to 5 atoms): 33 to 40 s each on 8 vCPUs (AMD EPYC).", "rev-vdW-DF2 single point, with a search for lower electronic states, 3 runs (73 to 76 atoms): 43 to 55 s each on 16 vCPUs (AMD EPYC).", "RPBE single point, with a search for lower electronic states, 3 runs (73 to 76 atoms): 30 to 42 s each on 16 vCPUs (AMD EPYC, Intel Xeon).", "HSE06-D3(BJ) single point, with a search for lower electronic states, 3 runs (73 to 76 atoms): 16 to 18 s each on one H200.", "ωB97M-V single point, with a search for lower electronic states, 2 runs (73 to 76 atoms): 38 s each on one H200.", "r²SCAN+rVV10 force constants by finite differences in the DFT code, 5 runs (73 to 78 atoms): 385 to 1,255 s each on 16 vCPUs (AMD EPYC, Intel Xeon 6975P-C).", "r²SCAN+rVV10 force constants by finite differences in the DFT code, 2 runs (2 to 5 atoms): 20 to 86 s each on 8 vCPUs (AMD EPYC).", "rev-vdW-DF2 single points on 2 structures in the DFT code, with a search for lower electronic states (78 atoms): 261 s on 16 vCPUs (Intel Xeon).", "RPBE single points on 2 structures in the DFT code, with a search for lower electronic states (78 atoms): 114 s on 16 vCPUs (Intel Xeon).", "HSE06-D3(BJ) single points on 2 structures in the DFT code, with a search for lower electronic states (78 atoms): 27 s on one H200.", "single points of a molecule or a capped cluster in HSE06-D3(BJ), ωB97M-V, r²SCAN+rVV10, in a triple-zeta basis, in the DFT code, 4 runs (2 to 31 atoms): 4 to 63 s each on 8 vCPUs (AMD EPYC, Intel Xeon).", "search for open lines to the bond with the learned potential PET-MAD and D3(BJ) (78 atoms): 439 s on 16 vCPUs (AMD EPYC)."]}